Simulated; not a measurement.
{"formula": "In", "space_group": "I4/mmm", "property": "relaxed structure and ground state", "method": {"name": "B3LYP", "program": "dft", "in_general": "The crystal is relaxed with density functional theory in a plane-wave PAW code, using B3LYP, a hybrid functional that was fitted to molecules, with a fifth of exact exchange, with spin. DFT starts from a learned potential's guess (PET-MAD or PET-OMat) where that lies near the starting structure, and from the starting structure too where the guess goes far. A few collinear magnetic orders are tried wherever a moment survives, and the relaxation keeps the starting symmetry unless such an order lowers it. All this is at 0 K, for perfectly ordered crystals, without zero-point energy, spin–orbit coupling, a Hubbard U or long-range dispersion forces. Here r²SCAN relaxes each crystal first and searches its magnetic orders. B3LYP then relaxes it again on a coarser k-mesh, and its energy is corrected to the usual mesh by the change that r²SCAN shows between the two. In HSE06, where we tested it, that leaves an error of about 2 meV per atom in an insulator, and up to 20 in a metal. Where both functionals give a crystal no moments and a gap of over 0.15 eV, and r²SCAN shows that the coarser mesh displaces its structure, that is corrected in the same way."}, "notes": ["B3LYP began from r²SCAN's result, and ran on a coarser k-mesh. Its energy is corrected to the usual mesh by the change that r²SCAN shows between the two, which in a metal leaves it uncertain by 5 to 20 meV per atom."], "structure": {"cell": {"a": 3.347, "c": 5.249}, "sites": [["In", "2a", 0, 0, 0]], "relaxed_in": "B3LYP", "starting_structure": "a measured one from the Crystallography Open Database", "before_relaxation": {"space_group": "I4/mmm", "cell": {"a": 3.251, "c": 4.947}, "sites": [["In", "2a", 0, 0, 0]]}}, "values": {"volume_Å3_per_atom": 29.41, "density_g_per_cm3": 6.48, "formation_energy_eV_per_atom": 0.0, "band_gap_eV": 0.0, "magnetic_order": "none"}, "measured": ["Measured at an unlisted temperature: a = 3.251 Å and c = 4.947 Å (Moshopoulou et al., Acta Crystallographica B, 2006; COD 2100456). The relaxed volume is 12.5% larger."], "notes_on_the_results": {"notes": ["Relaxed In: space group I4/mmm, 1 atom in the primitive cell, 29.41 Å³ per atom, 6.48 g/cm³", "Neighbours: In has 12 In (4 at 3.35 and 8 at 3.53 Å) [cuboctahedron].", "Formation energy: 0.000 eV per atom, from tetragonal In (space group I4/mmm).", "Magnetism: no moments.", "r²SCAN had relaxed the crystal to 26.30 Å³ per atom.", "Band gap (B3LYP): none, so it is a metal."]}, "run_times": {"this_calculation": ["r²SCAN single point, 3 runs (1 atom): from 1 s (12×12×12 k-mesh) to 3 s (20×20×20 k-mesh) on 4 vCPUs (AMD EPYC), summing to 6 s.", "r²SCAN relaxation, 3 runs (1 atom): from 14 s (15×15×15 k-mesh, 8 steps) to 54 s (3,456 k-points, 30 steps) on 4 vCPUs (AMD EPYC), summing to 92 s.", "B3LYP relaxation, 2 runs (1 atom, 12×12×12 k-mesh): 62 s (2 steps) and 4.1 min (10 steps) on 16 vCPUs (Intel Xeon).", "Together these used 89 vCPU-minutes."]}}